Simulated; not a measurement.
{"formula": "Cs2La2CeO6", "space_group": "C2/m", "property": "orbital make-up of the electronic states", "method": {"name": "r²SCAN, with Löwdin's projections of the states", "program": "our DFT code", "known_error": "In our tests on 61 crystals, our DFT code and VASP agreed within 0.05 eV on a centre and 1 point on a share nine times in ten, but another choice of orbitals often changes a share by 10 to 60% of itself, and typically moves a centre by 0.1 eV, or by 0.3 for an early metal's d and 0.7 for a metal's p."}, "notes": ["Our DFT code projects the states on free atoms' orbitals, made orthogonal by Löwdin's method, and our own script averages over energy, so counts and shares are approximate.", "A shell's centre is the mean energy of the middle 80% of its filled states, over all its element's atoms, and its marks are the means around their 10% and 90% points. Its count includes its share of the bonds, so a formally empty shell has one too.", "What a shell has below the lowest energy that is counted, as in the 2s bands of N, O and F, is left out, so its count can be short.", "Energies are from the valence-band top, and states are counted down to −12 eV, or −17 for Cs 5p. A shell may have gaps between its marks, so its centre is a mean and needn't be a level. Weight in a distant band can pull a mark far out, and the centre too.", "The shares of the highest filled and the lowest empty state are means over any states that are degenerate with them. Those within 0.3 eV can differ, since a flatter band nearby can outweigh that state.", "The rest of the states lies in shells that aren't named, such as most elements' outer s, or in no orbital, as between the atoms. Most metals' empty p shells aren't projected on, so their neighbours' counts and shares take in part of that weight.", "The empty d shell of Cs isn't projected on, so the other atoms' shares take in part of that weight.", "The d shells of La and Ce are wide enough to take in part of the neighbours' states, so their weight in the filled states can be too high.", "The f shell of La is empty in the free atom, so its count is mixed in from other states, and its weight in the filled states depends much on the projection.", "These states are calculated without spin–orbit coupling, which would split Ce 4f and Cs 5p.", "The remaining notes are on the crystal's structure and ground state.", "The gap in r²SCAN is typically 20 to 30% too narrow, by our tests."], "structure": {"cell": {"a": 6.405, "b": 11.031, "c": 7.265, "beta": 106.5}, "sites": [["Cs", "4g", 0, 0.167, 0], ["La", "4h", 0, 0.3344, 0.5], ["Ce", "2c", 0, 0, 0.5], ["O", "4i", 0.2545, 0, 0.3415], ["O", "8j", 0.2052, 0.1613, 0.6563]], "relaxed_in": "r²SCAN", "starting_structure": "a calculated one from the Alexandria database"}, "values": {"filled_shells": {"Cs 5p": {"electrons_per_atom": 5.9, "centre_eV": -7.55, "lower_mark_eV": -8.3, "upper_mark_eV": -7.0}, "La 5d": {"electrons_per_atom": 1.2, "centre_eV": -1.42, "lower_mark_eV": -2.3, "upper_mark_eV": -0.5}, "La 4f": {"electrons_per_atom": 0.2, "centre_eV": -0.55, "lower_mark_eV": -1.5, "upper_mark_eV": -0.1}, "Ce 5d": {"electrons_per_atom": 1.4, "centre_eV": -1.66, "lower_mark_eV": -2.2, "upper_mark_eV": -0.7}, "Ce 4f": {"electrons_per_atom": 0.9, "centre_eV": -0.5, "lower_mark_eV": -1.3, "upper_mark_eV": -0.2}, "O 2p": {"electrons_per_atom": 4.8, "centre_eV": -0.94, "lower_mark_eV": -1.9, "upper_mark_eV": -0.2}}, "shares_within_0.3_eV_of_the_valence_band_top_percent": {"O 2p": 86, "Ce 4f": 4, "La 4f": 2, "La 5d": 1, "the rest": 6}, "shares_within_0.3_eV_of_the_conduction_band_bottom_percent": {"Ce 4f": 96, "O 2p": 2, "La 5d": 1, "the rest": 1}, "shares_of_the_highest_filled_state_percent": {"O 2p": 92, "La 4f": 3, "the rest": 5}, "shares_of_the_lowest_empty_state_percent": {"Ce 4f": 98, "La 5d": 1, "O 2p": 1, "the rest": 1}}, "ground_state": {"method": "r²SCAN", "program": "our DFT code", "energy_above_hull_meV_per_atom": 23, "magnetic_order": "none"}, "notes_on_the_results": {"notes": ["The highest energy at which Cs 5p holds most of the states is −6.88 eV, and the next band begins 4.55 eV above that."]}, "run_times": {"this_property": ["Our DFT code, r²SCAN single point with density of states (11 atoms, 100 k-points, 968-point k-mesh for the density of states): 56 s on 16 vCPUs (Intel Xeon)."]}}